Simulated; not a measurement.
{"formula": "InAl2As3", "space_group": "Cc", "property": "point defect", "of": {"defect": "Al vacancy", "site": ["Al", "4a", 0.0007, 0.2534, 0.5007]}, "method": {"name": "HSE06 supercell at one k-point, with the atoms held where r²SCAN+rVV10 left them after a search in PBEsol, and corrected for its size", "program": "VASP 6.6.1, with our DFT code for the band gap and the permittivities, and pydefect 0.10.1 for the correction", "known_error": "This sort of defect wasn't checked systematically, but donors' levels deeper than 0.1 eV were 0.3 eV from measured ones on average, and anion vacancies' 0.5 eV."}, "notes": ["Charges from +1 to −3 were calculated, in a supercell of 48 atoms whose images lie 10.8 Å apart. There, at one mean-value k-point, away from Γ, VASP relaxed 41 defect structures with PBEsol, and then, with r²SCAN+rVV10, the best at each charge that the defect held. A relaxation stops, often at its first step in the second functional, once it is predicted to gain under 4 meV more in the first or 8 meV in the second, and that gain is counted. One that runs out of steps may have up to 50 meV left. The size correction (after Kumagai and Oba) uses a static permittivity of 11.4 to 11.6 by axis. Of two sites it is on the one that is lowest at a charge of −3, by 0.03 eV in PBEsol. Its other charges were started only there, and on another site its levels may differ.", "At a charge of −1 or above, the vacancy's holes can bond the anions around it in many ways. So further starting structures brought those anions together, or moved one towards the empty site. The most promising new structures, if any, were also relaxed in r²SCAN+rVV10, and count where it finds them clearly lower. A still lower one isn't ruled out.", "The remaining notes are on the crystal's structure and ground state.", "The gap in r²SCAN+rVV10 is typically 20 to 30% too narrow, by our tests."], "caution": "Some of these results are doubtful; see the notes after them.", "values": {"host_band_gap_eV": 2.04, "stable_charges": [1, -2, -3], "further_charges_may_be_stable": true, "transition_levels": [{"charges": "+1/-2", "above_valence_band_eV": 1.04, "below_conduction_band_eV": 1.0}, {"charges": "-2/-3", "above_valence_band_eV": 1.15, "below_conduction_band_eV": 0.89}]}, "structure": {"cell": {"a": 7.094, "b": 12.304, "c": 7.09, "beta": 109.35}, "sites": [["In", "4a", 0, 0.0862, 0], ["Al", "4a", 0.0007, 0.2534, 0.5007], ["Al", "4a", 0.0006, 0.4172, 1], ["As", "4a", 0.1075, 0.4178, 0.3675], ["As", "4a", 0.1329, 0.2605, 0.8693], ["As", "4a", 0.1367, 0.0926, 0.3901]], "relaxed_in": "r²SCAN+rVV10", "starting_structure": "a calculated one from the Alexandria database"}, "ground_state": {"method": "r²SCAN+rVV10", "program": "our DFT code", "energy_above_hull_meV_per_atom": 3, "magnetic_order": "none"}, "notes_on_the_results": {"notes": ["VASP then ran HSE06 on five of the defect's structures and on the perfect cell, with the atoms held. Those are the states that were stable in r²SCAN or might become so, and the hybrid hasn't tested any other charge. The valence-band top is the perfect cell's highest level, moved by r²SCAN's step from its k-point to the true top, and the gap of 2.0 eV is HSE06's by our DFT code.", "A hybrid can put a charge's structures and spins in another order than r²SCAN+rVV10 does, and tends to favour bonds between anions. So any other one that r²SCAN+rVV10 had relaxed was to be repeated too, if by r²SCAN+rVV10's differences of energy it would come within 0.2 eV of being stable in HSE06, or within 0.8 eV where it has more such bonds than r²SCAN+rVV10's choice. That added one run, at a charge of −1, but that changes none of the stable states.", "As the Fermi level rises through the gap, the defect's charge goes from +1 to −2, then −3. (+1/−2) lies 1.04 eV above the valence-band top and 1.00 eV below the conduction-band bottom. It takes more than one electron at once (negative U), and there the charge 0 lies 0.29 eV higher and −1 lies 0.32 eV higher. (−2/−3) lies 1.15 eV above the valence-band top and 0.89 eV below the conduction-band bottom.", "Counting from the valence-band top, the study from r²SCAN+rVV10's energies, in the same gap, has (+1/−3) at 1.00 eV.", "At a charge of −3, its 4 nearest As (at first 2.44 to 2.47 Å away) move by 0.1 to 0.4 Å inwards. At a charge of −2, with one unpaired electron and 35% of the atoms' spin on one As, its 4 nearest As (at first 2.44 to 2.47 Å away) move by 0.1 to 0.4 Å inwards. At a charge of +1, one As atom nearby moves 2.3 Å, into the empty site, and then has 3 As at 2.52 Å.", "At a charge of −2 a carrier has a wide orbital, which in so small a cell gains up to 0.11 eV too much by exchange with itself, so it may be bound that much less.", "No charge more positive than +1 was calculated, though one was stable low in the gap for most such vacancies that we took further, so a level may be missing. At a charge of +1 it has in effect become As on Al's site beside a vacancy of As. No barrier to that change was calculated, so a plain vacancy may persist, with other levels. Only the nearest neighbours are listed, so longer bonds may be left out."]}, "run_times": {"this_property": ["Our DFT code, r²SCAN single point, 2 runs (12 atoms): 22 s (36 k-points) and 24 s (135 k-points) on 4 vCPUs.", "Our DFT code, r²SCAN single point with band energies, 3 runs (12 atoms): from 26 s (4×4×4 k-mesh, bands at 4 k-points) to 30 s (36 k-points, bands at 64 k-points) on 4 vCPUs (Intel Xeon), summing to 83 s.", "Our DFT code, HSE06 single point with band energies (12 atoms, 36 k-points, bands at 2 k-points): 85 s on 16 vCPUs (AMD EPYC).", "Our DFT code, r²SCAN DFPT Γ-point phonons, permittivity and Born charges with their ground state (12 atoms, 60 k-points, 6×6×6 k-mesh for the density and further k-points of its own for the field's response): 10 min on 4 vCPUs (Intel Xeon 6975P-C).", "pydefect, finite-size charge corrections, 49 runs: 2 to 3 s each on 4 vCPUs, summing to 2.1 min.", "Its runs, timed or not, include those on the perfect crystal, and the semilocal search for the defect's structures."]}}